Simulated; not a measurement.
{"formula": "RbLiHgTe2", "space_group": "I-4m2", "property": "spin–orbit splittings at the band edges", "method": {"name": "r²SCAN with spin–orbit coupling", "program": "dft", "known_error": "In our tests on 11 semiconductors with no atom heavier than tellurium, r²SCAN's split-off energies were typically 5% under the measured ones (in Carrier and Wei, arXiv:cond-mat/0403409), while its gaps are usually too narrow, and its spin splittings have had only one test against measurement (Sakano et al., arXiv:1205.3005)."}, "notes": ["The bands, and so the gap, were made self-consistent with spin–orbit coupling, with no atom moved.", "The remaining notes are on the crystal's structure and ground state.", "Without spin–orbit coupling, a narrow gap in r²SCAN+rVV10 of a compound of Sb, Te, Hg or Tl can be too wide as well as too narrow.", "With spin–orbit coupling a gap in r²SCAN+rVV10 is usually too narrow, so it needn't be nearer the real one than the gap without."], "structure": {"cell": {"a": 4.554, "c": 15.207}, "sites": [["Rb", "2a", 0, 0, 0], ["Li", "2c", 0, 0.5, 0.25], ["Hg", "2d", 0, 0.5, 0.75], ["Te", "4e", 0, 0, 0.364]], "relaxed_in": "r²SCAN+rVV10", "starting_structure": "a calculated one from the Alexandria database"}, "values": {"r²SCAN_gap_without_the_coupling_eV": 1.05, "r²SCAN_gap_with_the_coupling_eV": 0.86, "valence_top_at": "Γ", "conduction_bottom_at": "Γ", "valence_split_off_energy_eV": 0.75, "valence_spin_splitting_meV": 0, "valence_spin_splitting_coefficient_α_eV_Å": "under 0.05", "conduction_spin_splitting_meV": 0, "conduction_spin_splitting_coefficient_α_eV_Å": 0.26}, "ground_state": {"method": "r²SCAN+rVV10", "program": "dft", "energy_above_hull_meV_per_atom": 0, "magnetic_order": "none"}, "notes_on_the_results": {"notes": ["Without the coupling, the valence edge at Γ has three levels within 156 meV. With it, the second pair of levels there lies 122 meV lower than the first, and the third 816 meV lower. That fits one threefold level which the crystal field has split, with a split-off energy of 745 meV, though the levels' orbitals weren't examined.", "Without the coupling, the conduction edge isn't a threefold level that lies clear of the other bands, so it gets no split-off energy.", "Spins at the valence edge: the band's two branches lie within 1 meV of each other. Near Γ they have no splitting that is linear in k, or one with a coefficient under 0.05 eV Å. The fit gives about 0.047, which is too small to be resolved here.", "Spins at the conduction edge: the band's two branches lie within 1 meV of each other. Near Γ they part by 2αk, with a linear coefficient α of 0.26 eV Å across [0 0 1] and next to nothing along it. The spins turn the opposite way to k as k goes round the point, in Dresselhaus's pattern. Their component along any one axis makes up at most 50% of their squared length, with each direction of k weighted by its splitting squared. Rashba's pattern makes up 0% of the spins' squared length, with the same weights."]}, "run_times": {"this_property": ["r²SCAN single point, 2 runs (5 atoms): 12 s (75 k-points) and 17 s (243 k-points) on 4 vCPUs (Intel Xeon).", "r²SCAN single point with band energies, 2 runs (5 atoms, 75 k-points): 9 s (bands at 10 k-points) and 24 s (bands at 54 k-points) on 4 vCPUs (Intel Xeon).", "r²SCAN+SOC single point with band energies (5 atoms, 75 k-points, with a search for the band edges over many further k-points): 16 s on 16 vCPUs (Intel Xeon).", "Together these used 8.4 vCPU-minutes."]}}